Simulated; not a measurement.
{"formula": "MgTa2O6", "space_group": "Pmn2_1", "property": "large polarons", "method": {"name": "r²SCAN, by Fröhlich's model and Feynman's solution of it, from the band masses, the Born charges and the vibrations at Γ", "program": "dft", "known_error": "In our tests on six simple semiconductors and halides, the electrons' coupling lay within 20% of the value that follows from measurements in five (listed by Devreese, arXiv:cond-mat/0004497) and was half of it in CuCl (whose measured phonon we took from memory), and holes, edges of d or f bands and compounds of Pb, Bi or Po weren't tested."}, "notes": ["Spin–orbit coupling is left out. Where an edge is made of the levels of Ta, other than s levels, it can change that carrier's mass severalfold, and the other values change with the mass.", "Masses are in electron masses, at the polar phonons' energy from each band edge, and α is the Fröhlich coupling. The model leaves out short-range forces, which can trap a carrier whatever its α.", "Here k is in the reciprocal vectors of the cell that is given.", "The remaining notes are on the crystal's structure and ground state.", "In a wide-gap oxide of Ti, V, Nb, Ta, Mo or W, the gap in r²SCAN is typically 0 to 15% below the measured edge of absorption, by our tests."], "structure": {"cell": {"a": 7.501, "b": 5.493, "c": 5.149}, "sites": [["Mg", "2a", 0, 0.1768, 0], ["Ta", "4b", 0.2475, 0.7387, 0.0233], ["O", "2a", 0, 0.2713, 0.3865], ["O", "2a", 0, 0.7882, 0.1299], ["O", "4b", 0.1827, 0.4356, 0.8545], ["O", "4b", 0.1919, 0.9777, 0.7609]], "relaxed_in": "r²SCAN", "starting_structure": "a calculated one from the Alexandria database"}, "values": {"electron_frohlich_coupling": 2.39, "electron_polaron_binding_meV": 202, "electron_polaron_mass_m_e": 1.6, "hole_frohlich_coupling": null, "hole_polaron_binding_meV": null, "hole_polaron_mass_m_e": null, "mean_longitudinal_polar_phonon_meV": 82}, "ground_state": {"method": "r²SCAN", "program": "dft", "energy_above_hull_meV_per_atom": 77, "magnetic_order": "none"}, "notes_on_the_results": {"notes": ["ε∞ is 4.83 and ε₀ is 73.3, and 1/ε∞ − 1/ε₀, as a mean over directions, is 0.191. The longitudinal polar modes that screen most lie between 45 and 105 meV.", "Electrons, at Γ: the conductivity mass is 0.92, and α uses ⟨√m⟩² = 0.90. Summed over the polar modes, α is 2.39, and with a mean phonon of 82 meV the length √(ħ/2mω) is 7.2 Å. The polaron is bound by 202 meV, and its mass is 1.6. With the band's anisotropy, the coupling adds to the polaron's mass, to first order, as α = 2.65 would in a round band. By direction and band, the masses run from about 0.54 to 2.1 or more, so one mass stands for them only roughly. Another valley at a point near k = (0, 0.48, 0.48), 0.13 eV further from the gap, is left out.", "Holes, at a point near k = (0.32, 0, 0): the conductivity mass is 4.8, and α uses ⟨√m⟩² = 4.7. Summed over the polar modes, α is 5.48, and with a mean phonon of 82 meV the length √(ħ/2mω) is 3.2 Å. The polaron is bound by 486 meV, and its mass is 28. With the band's anisotropy, the coupling adds to the polaron's mass, to first order, as α = 6.06 would in a round band. By direction and band, the masses run from about 3.4 to 14 or more, so one mass stands for them only roughly. The polaron's mass is unsure, since at so strong a coupling it rises steeply with any error in α, and the carrier may trap itself. None of these numbers for the holes counts as a value, since in some directions their band turns back short of the energy at which its mass is fitted, so that the fitted masses jump from one direction to the next.", "Each band within 0.12 eV of an edge is calculated out to 0.4 Å⁻¹ from it, and interpolated smoothly between the calculated directions. The conductivity mass is from the carriers' mean squared speed in those bands, by Boltzmann's weights. Their kT is set to two fifths of the phonons' energy, so that a parabolic band's current would be carried at that energy.", "For the coupling and the range of masses, a band is taken as a parabola in each direction, which understates α and the polaron's mass where it flattens further out. Where it doesn't reach the phonons' energy, the parabola is fitted where it comes nearest to that, and is rough. In the coupling, a split-off band counts by its Boltzmann factor at 300 K, or is left out if it's over 0.04 eV away and flat in some direction. A polaron's mass is the conductivity mass times the factor that Feynman's whole solution gives for the ellipsoid that best fits its band.", "The remaining notes are on the crystal's structure and ground state.", "The crystal lies 77 meV per atom above another structure of this formula, one built by analogy with a form of CdTa₂O₆, in space group Pbcn.", "Another structure of this formula, a measured one (COD 2002433) in space group P4_2/mnm, lies 71 meV per atom below the crystal."]}, "run_times": {"this_property": ["r²SCAN DFPT Γ-point phonons, permittivity and Born charges with their ground state (18 atoms, 54 k-points, further k-points of its own for the field's response): 1.7 min on 16 vCPUs (Intel Xeon).", "r²SCAN DFPT Γ-point phonons with their ground state (18 atoms, 180 k-points): 53 s on 16 vCPUs (AMD EPYC).", "r²SCAN single point with band energies, 2 runs (18 atoms, 54 k-points): 10 s (bands at 56 k-points) and 15 s (bands at 98 k-points) on 16 vCPUs (Intel Xeon).", "r²SCAN single point with band energies, 3 runs (18 atoms, 54 k-points): from 16 s to 18 s (both of those: bands at 14 k-points) on 4 vCPUs (Intel Xeon), summing to 52 s.", "r²SCAN single point with band energies (18 atoms, 54 k-points, bands at 169 k-points): 47 s on 4 vCPUs (Intel Xeon).", "Together these used 55 vCPU-minutes."]}}